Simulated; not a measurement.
{"formula": "YIrSi3", "space_group": "I4mm", "property": "phonon-limited electrical resistivity", "method": {"name": "Harmonic phonons and their coupling to the electrons by linear response in r²SCAN, without spin–orbit coupling, and then the Boltzmann equation, whose result our own script scales to the converged plasma energy", "program": "dft", "known_error": "In our tests it gave 0.35 to 1.6 times the measured resistivities of 37 compounds, and typically 0.85 times."}, "notes": ["The mesh of phonons stands for a supercell 12 Å wide. The electrons' smearing of 0.4 eV, with which the phonons were calculated, can hide a weak charge-density wave. For the sums over the Fermi surface, the phonons and their coupling were interpolated onto a much denser mesh.", "The resistivity that is given without an axis is the inverse of the conductivity's mean over directions, the mean free path is a mean too, and the plasma energy a root mean square.", "Spin–orbit coupling is left out, which may matter with Ir.", "In our tests on 20 superconductors, λ in r²SCAN was typically 1.5 times the value inferred from experiment."], "values": {"resistivity_300K_microohm_cm": 25, "resistivity_by_axis_300K_microohm_cm": {"a": 26, "c": 24}, "resistivity_rise_300K_percent_per_K": 0.39, "resistivity_77K_microohm_cm": 3.3, "resistivity_of_8nm_wire_along_best_of_three_axes_300K_microohm_cm": 42, "current_weighted_mean_free_path_300K_nm": 8.7, "drude_lifetime_300K_fs": 11, "electronic_thermal_conductivity_by_wiedemann_franz_300K_W_per_m_K": 29, "plasma_energy_eV": 4.2, "plasma_energy_by_axis_eV": {"a": 4.2, "c": 4.2}, "root_mean_square_fermi_speed_1e6_m_per_s": 0.69, "states_of_both_spins_at_fermi_level_per_eV_per_atom": 0.24, "electron_phonon_coupling_lambda": 0.41, "transport_electron_phonon_coupling": 0.4, "phonon_energy_below_which_half_of_the_transport_coupling_lies_meV": 16, "phonon_energy_below_which_half_of_the_resistivity_at_77K_lies_meV": 15}, "structure": {"cell": {"a": 4.173, "c": 9.785}, "sites": [["Y", "2a", 0, 0, 0], ["Ir", "2a", 0, 0, 0.3452], ["Si", "2a", 0, 0, 0.5826], ["Si", "4b", 0, 0.5, 0.2329]], "relaxed_in": "r²SCAN", "starting_structure": "a calculated one from the Materials Project"}, "ground_state": {"method": "r²SCAN", "program": "dft", "energy_above_hull_meV_per_atom": 5, "magnetic_order": "none"}, "notes_on_the_results": {"notes": ["In μΩ cm, the resistivity is 1207 times the transport coupling, λ_tr, over the square of the plasma energy in eV, times 0.92 for how fully 300 K excites the phonons, and times 0.99 for the rest: the current favours the states that scatter least, and the bands change within kT of the Fermi level. The rise with temperature and the value at 77 K are by Ziman's formula, which at 77 K lay 10 to 80% above the full Boltzmann equation in our tests.", "The wire is a square one along c, the best of three directions at right angles, whose walls scatter every electron diffusely. Wires in other directions may differ: in our two tests on cubic metals, they gave up to 7% more in NiAl, and about twice as much in ReO₃.", "The mean free path isn't scaled to the converged plasma energy, and its convergence with the mesh for the Fermi surface wasn't checked. With an eighth of the points on the mesh for the Fermi surface, the resistivity comes out 7% higher, and changes by up to 8% along single directions, and the wire's differs by 4%. That is usually mostly the coarser mesh's own error, and no error bar. The full mesh's density of states is within 3% of the converged one. The phonons' own mesh wasn't refined. At q = (0.5, 0, 0.5) in the reciprocal axes of the cell that is given, where a distortion would double the primitive cell, the phonons are merely interpolated, so an instability there could be missed."]}, "run_times": {"this_property": ["r²SCAN single point, 2 runs (5 atoms): 8 s (128 k-points) and 14 s (1,125 k-points) on 4 vCPUs (AMD EPYC).", "r²SCAN relaxation (5 atoms, 512 k-points, 3 steps): 16 s on 4 vCPUs (AMD EPYC).", "r²SCAN DFPT electron–phonon coupling with its ground state, Boltzmann resistivity and Eliashberg equations (5 atoms, 432 k-points, 16-point q-mesh, 8,192-point fine k- and q-mesh): 47 min on 16 vCPUs (AMD EPYC).", "Together these used 13 vCPU-hours."]}}